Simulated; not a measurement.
{"formula": "CaCuScTe2Se", "space_group": "Cmcm", "property": "infrared spectrum", "method": {"name": "r²SCAN, from the harmonic vibrations at Γ and the Born charges", "program": "dft", "known_error": "In our tests of r²SCAN on 200 measured infrared and Raman lines of 41 crystals, half of the frequencies were within 1.6% and nine in ten within 7%, soft ones worst, but no intensity was compared with a measurement."}, "notes": ["By symmetry, the optical modes are 5Ag + 4B1g + B2g + 5B3g, seen in Raman spectra alone; 6B1u + 6B2u + 4B3u, seen in infrared spectra alone; and 2Au, seen in neither.", "Only a few kinds of bond are examined in naming a mode's motion, so it may also stretch others.", "The lines are at their harmonic, transverse frequencies. Stability away from Γ wasn't calculated. Intensities are areas, averaged over directions and for a mole of the formula as it's written. A relative one has the largest as 100, and is null where symmetry forbids the line. Brackets give the direction of the field that is absorbed. Only the main shares of the kinetic energy are given.", "The values leave out spin–orbit coupling.", "The remaining notes are on the crystal's structure and ground state.", "r²SCAN puts Cu's and Ag's filled d levels too high, so such a compound's gap is typically 0.6 to 1.1 eV too narrow, and can close.", "With spin–orbit coupling a gap in r²SCAN is usually too narrow, so it needn't be nearer the real one than the gap without."], "caution": "Some of these results are doubtful; see the notes after them.", "values": {"infrared_active_lines": 16, "strongest_line_cm-1": 153, "its_intensity_km_per_mol": 498, "total_intensity_km_per_mol": 2375, "highest_polar_longitudinal_frequency_cm-1": 254, "lines": [{"frequency_cm-1": 50, "symmetry": "Au", "relative_intensity": null, "raman_active": false, "kinetic_energy": "Te 87%"}, {"frequency_cm-1": 56, "symmetry": "B1u (∥ c)", "relative_intensity": 0, "raman_active": false, "kinetic_energy": "Te 74%"}, {"frequency_cm-1": 59, "symmetry": "B1g", "relative_intensity": null, "raman_active": true, "kinetic_energy": "Cu 60%, Se 33%"}, {"frequency_cm-1": 62, "symmetry": "B3u (∥ a)", "relative_intensity": 0, "raman_active": false, "kinetic_energy": "Cu 51%, Te 28%, Se 17%"}, {"frequency_cm-1": 71, "symmetry": "B3g", "relative_intensity": null, "raman_active": true, "kinetic_energy": "Te 55%, Cu 45%"}, {"frequency_cm-1": 72, "symmetry": "Ag", "relative_intensity": null, "raman_active": true, "kinetic_energy": "Cu 37%, Te 33%, Se 24%"}, {"frequency_cm-1": 77, "symmetry": "B1u (∥ c)", "relative_intensity": 0, "raman_active": false, "kinetic_energy": "Sc 35%, Se 31%, Cu 16%"}, {"frequency_cm-1": 87, "symmetry": "B1g", "relative_intensity": null, "raman_active": true, "kinetic_energy": "Te 82%"}, {"frequency_cm-1": 91, "symmetry": "B2u (∥ b)", "relative_intensity": 0, "raman_active": false, "kinetic_energy": "Te 69%, Cu 23%"}, {"frequency_cm-1": 92, "symmetry": "B2g", "relative_intensity": null, "raman_active": true, "kinetic_energy": "Te 100%"}, {"frequency_cm-1": 98, "symmetry": "B3g", "relative_intensity": null, "raman_active": true, "kinetic_energy": "Te 68%, Ca 19%"}, {"frequency_cm-1": 106, "symmetry": "Ag", "relative_intensity": null, "raman_active": true, "kinetic_energy": "Te 53%, Ca 43%"}, {"frequency_cm-1": 114, "symmetry": "B1u (∥ c)", "relative_intensity": 38, "raman_active": false, "kinetic_energy": "Ca 73%"}, {"frequency_cm-1": 119, "symmetry": "B2u (∥ b)", "relative_intensity": 50, "raman_active": false, "kinetic_energy": "Ca 54%, Te 27%"}, {"frequency_cm-1": 123, "symmetry": "B3u (∥ a)", "relative_intensity": 8, "raman_active": false, "kinetic_energy": "Ca 84%"}, {"frequency_cm-1": 123, "symmetry": "B3g", "relative_intensity": null, "raman_active": true, "kinetic_energy": "Ca 49%, Se 39%"}, {"frequency_cm-1": 126, "symmetry": "B1g", "relative_intensity": null, "raman_active": true, "kinetic_energy": "Ca 71%, Te 18%"}, {"frequency_cm-1": 135, "symmetry": "Ag", "relative_intensity": null, "raman_active": true, "kinetic_energy": "Te 65%, Ca 30%"}, {"frequency_cm-1": 139, "symmetry": "B1u (∥ c)", "relative_intensity": 91, "raman_active": false, "kinetic_energy": "Cu 33%, Sc 31%, Te 23%", "motion": "stretches Cu–Te"}, {"frequency_cm-1": 148, "symmetry": "B2u (∥ b)", "relative_intensity": 0, "raman_active": false, "kinetic_energy": "Cu 46%, Te 33%, Sc 20%", "motion": "stretches Cu–Te"}, {"frequency_cm-1": 153, "symmetry": "B3u (∥ a)", "relative_intensity": 100, "raman_active": false, "kinetic_energy": "Sc 67%, Te 17%"}, {"frequency_cm-1": 154, "symmetry": "Au", "relative_intensity": null, "raman_active": false, "kinetic_energy": "Sc 87%"}, {"frequency_cm-1": 155, "symmetry": "B1u (∥ c)", "relative_intensity": 31, "raman_active": false, "kinetic_energy": "Se 39%, Sc 23%, Cu 19%"}, {"frequency_cm-1": 157, "symmetry": "B3g", "relative_intensity": null, "raman_active": true, "kinetic_energy": "Te 47%, Cu 42%", "motion": "stretches Cu–Te"}, {"frequency_cm-1": 163, "symmetry": "B3g", "relative_intensity": null, "raman_active": true, "kinetic_energy": "Se 58%, Ca 22%, Te 18%"}, {"frequency_cm-1": 163, "symmetry": "B2u (∥ b)", "relative_intensity": 44, "raman_active": false, "kinetic_energy": "Se 61%, Ca 29%"}, {"frequency_cm-1": 164, "symmetry": "Ag", "relative_intensity": null, "raman_active": true, "kinetic_energy": "Cu 60%, Te 33%", "motion": "stretches Cu–Te"}, {"frequency_cm-1": 169, "symmetry": "Ag", "relative_intensity": null, "raman_active": true, "kinetic_energy": "Se 63%, Ca 20%, Te 16%"}, {"frequency_cm-1": 176, "symmetry": "B1g", "relative_intensity": null, "raman_active": true, "kinetic_energy": "Se 66%, Cu 25%", "motion": "stretches Cu–Se"}, {"frequency_cm-1": 180, "symmetry": "B3u (∥ a)", "relative_intensity": 74, "raman_active": false, "kinetic_energy": "Se 57%, Cu 21%", "motion": "stretches Cu–Se"}, {"frequency_cm-1": 205, "symmetry": "B2u (∥ b)", "relative_intensity": 0, "raman_active": false, "kinetic_energy": "Sc 74%"}, {"frequency_cm-1": 221, "symmetry": "B1u (∥ c)", "relative_intensity": 10, "raman_active": false, "kinetic_energy": "Sc 88%"}, {"frequency_cm-1": 237, "symmetry": "B2u (∥ b)", "relative_intensity": 29, "raman_active": false, "kinetic_energy": "Sc 83%"}]}, "structure": {"cell": {"a": 4.108, "b": 13.896, "c": 10.37}, "sites": [["Ca", "4c", 0, 0.2659, 0.25], ["Cu", "4c", 0, 0.5212, 0.25], ["Sc", "4a", 0, 0, 0], ["Te", "8f", 0, 0.357, 0.5606], ["Se", "4c", 0, 0.9244, 0.25]], "relaxed_in": "r²SCAN", "starting_structure": "a calculated one from the Open Quantum Materials Database"}, "ground_state": {"method": "r²SCAN", "program": "dft", "energy_above_hull_meV_per_atom": 53, "magnetic_order": "none"}, "notes_on_the_results": {"notes": ["The second strongest line, at 139 cm⁻¹, is 91% as strong as the strongest, so a small error could make them change places.", "The Born charges, as means over directions and each element's atoms, are 2.99 for Ca, 0.47 for Cu, 4.06 for Sc, −2.49 for Te and −2.54 for Se. A line's dipole needn't follow from the mean Born charges, since their principal values run from 2.64 to 5.07 for Sc, from −3.04 to −1.83 for Te and from −3.50 to −2.05 for Se."]}, "run_times": {"this_property": ["r²SCAN DFPT Γ-point phonons, permittivity and Born charges with their ground state (12 atoms, 96 k-points, 324-point k-mesh for the density and further k-points of its own for the field's response): 6.3 min on 16 vCPUs (Intel Xeon)."]}}